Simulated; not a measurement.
{"formula": "Cs2ZnCl4", "space_group": "Pnma", "property": "effective masses", "method": {"name": "r²SCAN+rVV10 without spin–orbit coupling or phonons, as the bare bands' conductivity masses, averaged over each edge's carriers at 300 K", "program": "The DFT code and BoltzTraP2 26.3.1", "known_error": "In our tests against HSE06 with spin–orbit coupling, r²SCAN's mean masses were 8% off for the electrons of 12 semiconductors and 13% off for the holes of nine, which were mostly too light."}, "notes": ["A carrier's mass is the harmonic mean over directions.", "The distance to the next band is the least at one k-point, among the states within 0.1 eV of the edge.", "The remaining notes are on the crystal's structure and ground state.", "The gap of a halide in r²SCAN+rVV10 is typically 25 to 35% too narrow, by our tests."], "caution": "The crystal's structure or ground state is in some doubt; see the notes after the results.", "structure": {"cell": {"a": 9.736, "b": 7.266, "c": 12.682}, "sites": [["Cs", "4c", 0.0255, 0.25, 0.1695], ["Cs", "4c", 0.3592, 0.25, 0.8978], ["Zn", "4c", 0.2613, 0.25, 0.5793], ["Cl", "4c", 0.1891, 0.25, 0.41], ["Cl", "4c", 0.4914, 0.25, 0.6046], ["Cl", "8d", 0.1699, -0.0028, 0.6544]], "relaxed_in": "r²SCAN+rVV10", "starting_structure": "a calculated one from the Materials Project"}, "values": {"electron_mass_mₑ": 0.44, "electron_masses_by_direction_mₑ": {"along a": 0.43, "along c": 0.43, "along b": 0.44}, "electron_density_of_states_mass_mₑ": 0.43, "effective_density_of_conduction_states_at_300_K_per_cm3": 7e+18, "conduction_bottom_at": "Γ", "distance_to_the_next_conduction_band_eV": 0.72, "hole_mass_mₑ": 1.9, "hole_masses_by_direction_mₑ": {"along b": 0.73, "along a": 10, "along c": 10}, "hole_density_of_states_mass_mₑ": 3.3, "effective_density_of_valence_states_at_300_K_per_cm3": 1.5e+20, "valence_top_at": "Γ", "distance_to_the_next_valence_band_eV": 0.0}, "ground_state": {"method": "r²SCAN+rVV10", "program": "dft", "energy_above_hull_meV_per_atom": 0, "magnetic_order": "none"}, "notes_on_the_results": {"notes": ["The remaining notes are on the crystal's structure and ground state.", "Learned potentials relaxed some other structures of this formula and put them higher, and DFT didn't calculate them, so one may still be lower."]}, "run_times": {"this_property": ["r²SCAN+rVV10 single point with band energies, 5 runs (28 atoms, 12 k-points): from 17 s (bands at 20 k-points) to 3.2 min (bands at 320 k-points) on 16 vCPUs, summing to 6.7 min.", "BoltzTraP2, band interpolation and Boltzmann transport (28 atoms, 18 bands, 262 irreducible k-points): 4 s on 4 vCPUs (AMD EPYC).", "Together these used 1.8 vCPU-hours."]}}